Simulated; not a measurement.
{"formula": "C6H12CuN2O8", "space_group": "Fdd2", "property": "band gap", "method": {"name": "HSE06, without phonons or spin–orbit coupling", "program": "dft", "known_error": "In our tests on nine magnetic oxides of copper, HSE06's gap was always wider than the measured one, by 1.4 eV on average."}, "notes": ["The least direct gap is taken within one spin.", "Excitations within a partly filled d shell can absorb light far below this gap.", "Coordinates of k are in the reciprocal axes of the conventional cell.", "The remaining notes are on the crystal's structure and ground state.", "r²SCAN binds monovalent Cu in oxides too weakly against divalent Cu and the metal, by about 0.1 eV for each Cu atom in our test against measurement. So it makes Cu₂O unstable against CuO and Cu, though the real one is stable.", "r²SCAN+rVV10 can choose the wrong magnetic order, or give one to a crystal that really has none."], "caution": "The crystal's structure or ground state is in some doubt; see the notes after the results.", "structure": {"cell": {"a": 13.39, "b": 16.293, "c": 9.045}, "sites": [["N", "16b", 0.0702, 0.1015, 0], ["H", "16b", -0.005, 0.0889, 0.0068], ["H", "16b", 0.0495, 0.2946, 0.9872], ["H", "16b", 0.0677, 0.2566, 0.4984], ["H", "16b", 0.0831, 0.1343, 0.9025], ["H", "16b", 0.0905, 0.1355, 0.0921], ["H", "16b", 0.1072, 0.0457, 1.0018], ["Cu", "8a", 0, 0, 0.4944], ["C", "16b", 0.0318, 0.1968, 0.4949], ["C", "16b", 0.0526, 0.1525, 0.6392], ["C", "16b", 0.0619, 0.1513, 0.3567], ["O", "16b", 0.037, 0.0758, 0.6506], ["O", "16b", 0.0365, 0.0773, 0.3383], ["O", "16b", 0.0826, 0.1946, 0.7462], ["O", "16b", 0.1112, 0.1894, 0.2592]], "relaxed_in": "r²SCAN+rVV10", "starting_structure": "a measured one from the Crystallography Open Database"}, "values": {"band_gap_eV": 4.46, "gap_type": "between opposite spins", "valence_top_at": "zone-boundary point k = (0.5, 0.5, 0.5)", "conduction_bottom_at": "Γ", "least_direct_gap_eV": 4.53, "least_direct_gap_at": "Γ", "sizes_of_the_largest_moments_within_atomic_spheres_μB": {"Cu": 0.78}}, "ground_state": {"method": "r²SCAN+rVV10", "program": "dft", "energy_above_hull_meV_per_atom": 82, "band_gap_eV": 1.76, "magnetic_order": "ferromagnetic", "kind_of_order_is_decided_in_this_method": false}, "notes_on_the_results": {"notes": ["The valence top is in the majority spin, and the conduction bottom in the other.", "The remaining notes are on the crystal's structure and ground state.", "The magnetic order is undecided, since the lowest states are too close to rank with confidence."]}, "run_times": {"this_property": ["HSE06 single point with band energies (58 atoms, 3×3×3 k-mesh, bands at 4 k-points, spin-polarised): 2.0 min on 16 vCPUs (AMD EPYC)."]}}